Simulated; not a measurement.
{"formula": "MgB2", "space_group": "P6/mmm", "property": "relaxed structure and formation energy", "method": {"name": "r²SCAN", "program": "dft", "known_error": "On alloys and other crystals with few anions or none in our tests, it missed measured formation enthalpies by 0.05 eV per atom and volumes by 1.5% on average."}, "notes": ["A learned potential took the relaxation's first steps, and DFT finished it. No distortion of lower symmetry was looked for, except any that an order of spins or orbitals brings, so the crystal may be unstable against one.", "The hull is built from a list of measured and predicted phases of these elements, in the same method. Most of those were relaxed by a learned potential and then loosely by DFT, which in a few left the potential's cell as it was.", "The states at the Fermi level are averaged over about 0.1 eV.", "The formation energy is relative to hcp Mg and α-rhombohedral B.", "Our list of phases has no other structure of this formula, so none was compared."], "values": {"formation_energy_eV_per_atom": -0.182, "energy_above_hull_meV_per_atom": 0, "cohesive_energy_eV_per_atom": 4.88, "band_gap_eV": 0.0, "states_at_fermi_level_per_eV_per_atom": 0.22, "unenhanced_sommerfeld_coefficient_mJ_per_K2_per_mol_of_atoms": 0.51, "density_g_per_cm3": 2.66, "volume_Å3_per_atom": 9.55, "magnetic_order": "none", "dimensions_of_bonding": 3, "is_polar": false, "nearest_neighbours_Å": {"B–B": 1.77, "Mg–B": 2.49}, "neighbours": {"Mg": "12 B at 2.49 Å and 6 Mg at 3.07 Å", "B": "3 B at 1.77 Å and 6 Mg at 2.49 Å"}, "lowest_mixture_of_other_formulas": [{"formula": "MgB4", "space_group": "Pnma", "share_of_atoms": 0.556, "formation_energy_eV_per_atom": -0.174, "structure_is_from": "the Materials Project"}, {"formula": "MgB", "space_group": "R-3m", "share_of_atoms": 0.444, "formation_energy_eV_per_atom": -0.125, "structure_is_from": "Alexandria"}], "energy_above_that_mixture_meV_per_atom": -29}, "measured": ["Measured at an unlisted temperature: a = 3.085 Å and c = 3.523 Å (J. Appl. Chem. USSR, engl. trans. 44, 970, 1971; COD 1000026). The relaxed volume is 1.4% smaller.", "The measured bulk modulus is 143.9 GPa, at room temperature, by resonant ultrasound spectroscopy, on a dense polycrystal (Nesterenko and Gu, arXiv:cond-mat/0212585, 2002).", "Another published value of the bulk modulus is 155 ± 10 GPa, at room temperature, by x-ray diffraction under pressure, on a powder (Goncharov et al., arXiv:cond-mat/0104042, 2001).", "The measured isotropic shear modulus is 115.6 GPa, at room temperature, by resonant ultrasound spectroscopy, on a dense polycrystal (Nesterenko and Gu, arXiv:cond-mat/0212585, 2002).", "The measured isotropic Young's modulus is 273.5 GPa, at room temperature, by resonant ultrasound spectroscopy, on a dense polycrystal (Nesterenko and Gu, arXiv:cond-mat/0212585, 2002).", "The measured isotropic Poisson's ratio is 0.183, at room temperature, by resonant ultrasound spectroscopy, on a dense polycrystal (Nesterenko and Gu, arXiv:cond-mat/0212585, 2002).", "The measured Debye temperature is 1050 K, fitted between 20 and 50 K, from the heat capacity's T³ term, on a powder (Fisher et al., arXiv:cond-mat/0107072, 2001).", "The measured resistivity is 9.6 μΩ cm, at 300 K, by electrical transport, on a polycrystalline wire (Canfield et al., arXiv:cond-mat/0212445, 2002).", "The measured plasma energy is about 6.3 eV, along c, from the spectral weight below 1.7 eV, at room temperature, by ellipsometry and reflectivity, on a single crystal (quoted by Kuzmenko, arXiv:cond-mat/0702189, 2007).", "The measured superconducting critical temperature is 39 K, by resistivity and magnetic susceptibility, on a polycrystal (Gorshunov et al., arXiv:cond-mat/0103164, 2001).", "The measured Sommerfeld coefficient is 2.6 mJ/K² per mole of formula units, extrapolated to the upper critical field of 16 T, from the specific heat, on a powder (Fisher et al., arXiv:cond-mat/0107072, 2001).", "The measured quadrupole coupling of its B atoms is 1.69 MHz, for ¹¹B, by nuclear magnetic resonance (assessed by Bastow et al., Solid State Nuclear Magnetic Resonance, 2026).", "The measured quadrupole coupling of its Mg atoms is 1.49 MHz, for ²⁵Mg, at room temperature, by nuclear magnetic resonance, on a powder (Bastow et al., Solid State Nuclear Magnetic Resonance, 2026).", "The measured binding energy of the core level of its B atoms is 186.55 eV, for the 1s line, counted from the Fermi level, at room temperature, by x-ray photoemission, on a film (Vasquez et al., arXiv:cond-mat/0103215, 2001).", "Measured: Sommerfeld coefficient 0.867 mJ/(K² mol of atoms) (extrapolated to the upper critical field of 16 T, from the specific heat, on a powder).", "Measured: Sommerfeld coefficient 0.843 mJ/(K²·mol of atoms) (polycrystal, specific heat).", "Measured: band gap 0 eV (a metal, no gap).", "Measured: cohesive energy 323.3 kcal/mol (derived from formation enthalpy at 298 K).", "Measured: cohesive energy 323.3 kcal/mol (derived from the formation enthalpy).", "Measured: density 2.63 g/cm³ (hexagonal, theoretical density from lattice).", "Measured: density 2.62 g/cm³ (AlB2 type, powder, directly measured).", "Measured: density 2.57 g/cm³.", "Measured: formation enthalpy -13.3 kcal/mol, or -0.192 eV/atom (298 K).", "Measured: formation enthalpy -55.66 kJ/mol (calorimetry).", "Measured: volume 9.68 Å³/atom (diffraction)."], "structure": {"cell": {"a": 3.068, "c": 3.514}, "sites": [["Mg", "1a", 0, 0, 0], ["B", "2d", "1/3", "2/3", 0.5]], "relaxed_in": "r²SCAN", "before_relaxation": {"source": "a measured one from the Crystallography Open Database", "space_group": "P6/mmm", "cell": {"a": 3.085, "c": 3.523}, "sites": [["Mg", "1a", 0, 0, 0], ["B", "2d", "1/3", "2/3", 0.5]]}}, "notes_on_the_results": {"notes": ["The relaxed crystal is itself among the listed phases, one from the Materials Project, and the Materials Project or the COD lists a sample in its space group.", "No moments survive from a start with parallel spins."]}, "run_times": {"relaxation_and_ground_state": ["r²SCAN single point, 3 runs (3 atoms): from 1 s (1,440 k-points, light settings) to 2 s (1,440 k-points, spin-polarised, light settings) on 4 vCPUs (Intel Xeon), summing to 5 s.", "r²SCAN relaxation (3 atoms, 1,584 k-points, 5 steps): 4 s on 4 vCPUs (Intel Xeon).", "r²SCAN relaxation (3 atoms, 9,196 k-points, 5 steps): 31 s on 16 vCPUs (Intel Xeon).", "r²SCAN single point with band energies (3 atoms, 1,859 k-points, bands at 500 k-points): 2 s on 4 vCPUs (Intel Xeon).", "Together these used 9.0 vCPU-minutes."]}}